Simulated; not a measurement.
{"material": "amorphous Al₀.₆Ta₀.₄O₁.₉ on 4H-SiC", "family": "amorphous insulators on GaN and silicon carbide", "design": {"channel": "4H-SiC", "host": "Al", "guest": "Ta", "share": 0.4, "nitrogen": 0}, "what": "one periodic stack of amorphous Al₀.₆Ta₀.₄O₁.₉ and 4H-SiC(0001), with two interfaces", "formula": "Al22Ta14C120H24O80Si120", "method": "Quenched from the melt with the learned potential PET-MAD, and partly relaxed in r²SCAN with the channel's inner planes held. The barriers use this stack's line-up, HSE06 edges for the channel, and dielectric-dependent PBE0 edges for the vibrating glass. The channel is two mirrored halves, whose backs are capped with hydrogen and face each other across a gap.", "check_against_measurements": {"summary": "Barriers for holes were compared with 18 photoemission values from three groups, mostly of simple oxides on GaN. A change of insulator within one group's values was 0.63 eV off, against 1.03 eV for predicting no change, but among the metal oxides alone it was hardly better than predicting no change. Barriers for electrons failed the same check (1.6 eV off, no better than no change), and oxynitrides, the interface's own dipole and the other properties are unchecked.", "properties": {"barrier for holes": {"bar": "missed, with an error in a change of 0.63 eV, where 0.5 was allowed and predicting no change gives 1.03", "least_change_taken_as_resolved": "0.65 eV"}}, "failed": {"barrier for electrons": "an error in a change of 1.63 eV, against a bar of 0.50 and 1.60 for predicting no change"}}, "known_limit": "Against 12 measured cases on GaN and SiC, ten of this method's conduction edges were within about 0.8 eV, as often high as low. MgO's was about 3 eV too low, and that of an oxide of Al and Ti 1.5 eV too high. So a change in the barrier for electrons between insulators was no better than predicting none.", "caveats": ["By our own rule, a cell is partly crystallised if its cations' strongest Bragg peak is over half a perfect crystal's. Glassy ones have 0.15 to 0.4 of it, and some lie between.", "The hybrid's gaps of these glasses can miss those of real films by about 2 eV either way. Silica's is 9.9 eV against a measured 8.9 (Afanas'ev and Stesmans, 2000), and MgO's barriers on GaN are 2.3 eV for holes and 0.1 for electrons, against a measured 1.2 and 2.8 (Supardan and colleagues, 2019)."], "against_photoemission": "This very pair wasn't compared. In the check's Al₂O₃ on 4H-SiC, the insulator's conduction edge over the channel's valence edge is 0.82 eV below one group's measured value, and the barrier for holes is 0.71 eV above one group's measured value. This design may miss by another amount.", "quench_ps": 13.8, "partly_crystallised": false, "strongest_bragg_peak_of_the_cations": 0.344, "barriers_ev": {"electrons": 0.593, "holes": 2.758}, "r2scan_gap_at_one_k_point_ev": 2.069, "largest_force_left_ev_angstrom": 0.028, "structure_from_learned_potential": {"lattice_angstrom": [[9.228, 5.328, 0.0], [-9.228, 5.328, 0.0], [0.0, 0.0, 44.89]], "sites_fractional": [["Si", 0.003, 0.502, 0.61], ["Si", 0.1672, 0.8345, 0.6113], ["Si", 0.006, 0.002, 0.61], ["Si", 0.1742, 0.3353, 0.6127], ["Si", 0.3395, 0.669, 0.6153], ["Si", 0.3381, 0.1687, 0.611], ["Si", 0.5042, 0.5023, 0.6113], ["Si", 0.6739, 0.8386, 0.6113], ["Si", 0.5053, 0.0045, 0.6107], ["Si", 0.6698, 0.3355, 0.6091], ["Si", 0.8356, 0.6689, 0.6082], ["Si", 0.8377, 0.1703, 0.6092], ["C", 0.1729, 0.669, 0.5985], ["C", 0.3361, 0.0006, 0.5974], ["C", 0.1711, 0.1691, 0.5966], ["C", 0.3371, 0.5045, 0.5979], ["C", 0.5027, 0.8348, 0.5985], ["C", 0.5037, 0.3355, 0.5961], ["C", 0.6688, 0.6694, 0.5966], ["C", 0.8391, 0.0038, 0.5964], ["C", 0.6698, 0.1689, 0.5956], ["C", 0.8365, 0.5018, 0.5953], ["C", 0.0027, 0.8345, 0.5956], ["C", 0.0067, 0.3364, 0.5974], ["Si", 0.1686, 0.6671, 0.5554], ["Si", 0.3337, 0.0001, 0.5549], ["Si", 0.1675, 0.1675, 0.5548], ["Si", 0.3337, 0.5013, 0.5555], ["Si", 0.4996, 0.8327, 0.5555], ["Si", 0.5003, 0.3337, 0.5544], ["Si", 0.6664, 0.6669, 0.5545], ["Si", 0.8343, 0.0005, 0.5545], ["Si", 0.6667, 0.1668, 0.554], ["Si", 0.8337, 0.5001, 0.5539], ["Si", 0.0006, 0.8336, 0.554], ["Si", 0.0018, 0.3339, 0.5549], ["C", 0.1667, 0.5, 0.5405], ["C", 0.3333, 0.8333, 0.5405], ["C", 0.1667, 1.0, 0.5405], ["C", 0.3333, 0.3333, 0.5405], ["C", 0.5, 0.6667, 0.5405], ["C", 0.5, 0.1667, 0.5405], ["C", 0.6667, 0.5, 0.5405], ["C", 0.8333, 0.8333, 0.5405], ["C", 0.6667, 1.0, 0.5405], ["C", 0.8333, 0.3333, 0.5405], ["C", 0.0, 0.6667, 0.5405], ["C", 0.0, 0.1667, 0.5405], ["Si", 0.1667, 0.5, 0.4983], ["Si", 0.3333, 0.8333, 0.4983], ["Si", 0.1667, 1.0, 0.4983], ["Si", 0.3333, 0.3333, 0.4983], ["Si", 0.5, 0.6667, 0.4983], ["Si", 0.5, 0.1667, 0.4983], ["Si", 0.6667, 0.5, 0.4983], ["Si", 0.8333, 0.8333, 0.4983], ["Si", 0.6667, 1.0, 0.4983], ["Si", 0.8333, 0.3333, 0.4983], ["Si", 0.0, 0.6667, 0.4983], ["Si", 0.0, 0.1667, 0.4983], ["C", 0.1667, 0.6667, 0.4842], ["C", 0.3333, 0.0, 0.4842], ["C", 0.1667, 0.1667, 0.4842], ["C", 0.3333, 0.5, 0.4842], ["C", 0.5, 0.8333, 0.4842], ["C", 0.5, 0.3333, 0.4842], ["C", 0.6667, 0.6667, 0.4842], ["C", 0.8333, 0.0, 0.4842], ["C", 0.6667, 0.1667, 0.4842], ["C", 0.8333, 0.5, 0.4842], ["C", 0.0, 0.8333, 0.4842], ["C", 0.0, 0.3333, 0.4842], ["Si", 0.1667, 0.6667, 0.4422], ["Si", 0.3333, 0.0, 0.4422], ["Si", 0.1667, 0.1667, 0.4422], ["Si", 0.3333, 0.5, 0.4422], ["Si", 0.5, 0.8333, 0.4422], ["Si", 0.5, 0.3333, 0.4422], ["Si", 0.6667, 0.6667, 0.4422], ["Si", 0.8333, 0.0, 0.4422], ["Si", 0.6667, 0.1667, 0.4422], ["Si", 0.8333, 0.5, 0.4422], ["Si", 0.0, 0.8333, 0.4422], ["Si", 0.0, 0.3333, 0.4422], ["C", 1.0, 0.5, 0.4283], ["C", 0.1667, 0.8333, 0.4283], ["C", 0.0, 0.0, 0.4283], ["C", 0.1667, 0.3333, 0.4283], ["C", 0.3333, 0.6667, 0.4283], ["C", 0.3333, 0.1667, 0.4283], ["C", 0.5, 0.5, 0.4283], ["C", 0.6667, 0.8333, 0.4283], ["C", 0.5, 1.0, 0.4283], ["C", 0.6667, 0.3333, 0.4283], ["C", 0.8333, 0.6667, 0.4283], ["C", 0.8333, 0.1667, 0.4283], ["Si", 1.0, 0.5, 0.3861], ["Si", 0.1667, 0.8333, 0.3861], ["Si", 0.0, 0.0, 0.3861], ["Si", 0.1667, 0.3333, 0.3861], ["Si", 0.3333, 0.6667, 0.3861], ["Si", 0.3333, 0.1667, 0.3861], ["Si", 0.5, 0.5, 0.3861], ["Si", 0.6667, 0.8333, 0.3861], ["Si", 0.5, 1.0, 0.3861], ["Si", 0.6667, 0.3333, 0.3861], ["Si", 0.8333, 0.6667, 0.3861], ["Si", 0.8333, 0.1667, 0.3861], ["C", 0.1667, 0.6667, 0.3721], ["C", 0.3333, 0.0, 0.3721], ["C", 0.1667, 0.1667, 0.3721], ["C", 0.3333, 0.5, 0.3721], ["C", 0.5, 0.8333, 0.3721], ["C", 0.5, 0.3333, 0.3721], ["C", 0.6667, 0.6667, 0.3721], ["C", 0.8333, 0.0, 0.3721], ["C", 0.6667, 0.1667, 0.3721], ["C", 0.8333, 0.5, 0.3721], ["C", 0.0, 0.8333, 0.3721], ["C", 0.0, 0.3333, 0.3721], ["H", 0.1667, 0.6667, 0.3482], ["H", 0.3333, 0.0, 0.3482], ["H", 0.1667, 0.1667, 0.3482], ["H", 0.3333, 0.5, 0.3482], ["H", 0.5, 0.8333, 0.3482], ["H", 0.5, 0.3333, 0.3482], ["H", 0.6667, 0.6667, 0.3482], ["H", 0.8333, 0.0, 0.3482], ["H", 0.6667, 0.1667, 0.3482], ["H", 0.8333, 0.5, 0.3482], ["H", 0.0, 0.8333, 0.3482], ["H", 0.0, 0.3333, 0.3482], ["Si", 0.9978, 0.4974, 0.9992], ["Si", 0.1697, 0.838, 0.9972], ["Si", 0.0013, 0.9997, 0.0008], ["Si", 0.1608, 0.3325, 0.0013], ["Si", 0.3321, 0.6685, 0.0002], ["Si", 0.331, 0.172, 0.9998], ["Si", 0.4973, 0.5039, 0.9989], ["Si", 0.6614, 0.8323, 0.999], ["Si", 0.4989, 0.0016, 0.9999], ["Si", 0.6643, 0.3338, 0.0004], ["Si", 0.8359, 0.6713, 0.9986], ["Si", 0.8292, 0.166, 0.002], ["C", 0.1639, 0.6684, 0.0121], ["C", 0.3325, 0.0025, 0.0128], ["C", 0.1639, 0.168, 0.015], ["C", 0.3296, 0.5, 0.0139], ["C", 0.4979, 0.8354, 0.0143], ["C", 0.4986, 0.3372, 0.0135], ["C", 0.6668, 0.668, 0.0131], ["C", 0.8317, 0.9985, 0.0131], ["C", 0.6635, 0.1661, 0.0148], ["C", 0.8333, 0.502, 0.0128], ["C", 0.0034, 0.8347, 0.0137], ["C", 0.9964, 0.3334, 0.015], ["Si", 0.1659, 0.6674, 0.0553], ["Si", 0.3327, 1.0, 0.0555], ["Si", 0.1663, 0.1669, 0.0565], ["Si", 0.333, 0.5, 0.056], ["Si", 0.4998, 0.8338, 0.056], ["Si", 0.4997, 0.3344, 0.0557], ["Si", 0.6668, 0.6667, 0.0555], ["Si", 0.8328, 0.9992, 0.0558], ["Si", 0.6657, 0.1662, 0.0565], ["Si", 0.8335, 0.5007, 0.0555], ["Si", 0.0011, 0.8334, 0.0558], ["Si", 0.9995, 0.3336, 0.0566], ["C", 0.1667, 0.5, 0.07], ["C", 0.3333, 0.8333, 0.07], ["C", 0.1667, 1.0, 0.07], ["C", 0.3333, 0.3333, 0.07], ["C", 0.5, 0.6667, 0.07], ["C", 0.5, 0.1667, 0.07], ["C", 0.6667, 0.5, 0.07], ["C", 0.8333, 0.8333, 0.07], ["C", 0.6667, 1.0, 0.07], ["C", 0.8333, 0.3333, 0.07], ["C", 0.0, 0.6667, 0.07], ["C", 0.0, 0.1667, 0.07], ["Si", 0.1667, 0.5, 0.1122], ["Si", 0.3333, 0.8333, 0.1122], ["Si", 0.1667, 1.0, 0.1122], ["Si", 0.3333, 0.3333, 0.1122], ["Si", 0.5, 0.6667, 0.1122], ["Si", 0.5, 0.1667, 0.1122], ["Si", 0.6667, 0.5, 0.1122], ["Si", 0.8333, 0.8333, 0.1122], ["Si", 0.6667, 1.0, 0.1122], ["Si", 0.8333, 0.3333, 0.1122], ["Si", 0.0, 0.6667, 0.1122], ["Si", 0.0, 0.1667, 0.1122], ["C", 0.1667, 0.6667, 0.1262], ["C", 0.3333, 0.0, 0.1262], ["C", 0.1667, 0.1667, 0.1262], ["C", 0.3333, 0.5, 0.1262], ["C", 0.5, 0.8333, 0.1262], ["C", 0.5, 0.3333, 0.1262], ["C", 0.6667, 0.6667, 0.1262], ["C", 0.8333, 0.0, 0.1262], ["C", 0.6667, 0.1667, 0.1262], ["C", 0.8333, 0.5, 0.1262], ["C", 0.0, 0.8333, 0.1262], ["C", 0.0, 0.3333, 0.1262], ["Si", 0.1667, 0.6667, 0.1683], ["Si", 0.3333, 0.0, 0.1683], ["Si", 0.1667, 0.1667, 0.1683], ["Si", 0.3333, 0.5, 0.1683], ["Si", 0.5, 0.8333, 0.1683], ["Si", 0.5, 0.3333, 0.1683], ["Si", 0.6667, 0.6667, 0.1683], ["Si", 0.8333, 0.0, 0.1683], ["Si", 0.6667, 0.1667, 0.1683], ["Si", 0.8333, 0.5, 0.1683], ["Si", 0.0, 0.8333, 0.1683], ["Si", 0.0, 0.3333, 0.1683], ["C", 1.0, 0.5, 0.1822], ["C", 0.1667, 0.8333, 0.1822], ["C", 0.0, 0.0, 0.1822], ["C", 0.1667, 0.3333, 0.1822], ["C", 0.3333, 0.6667, 0.1822], ["C", 0.3333, 0.1667, 0.1822], ["C", 0.5, 0.5, 0.1822], ["C", 0.6667, 0.8333, 0.1822], ["C", 0.5, 1.0, 0.1822], ["C", 0.6667, 0.3333, 0.1822], ["C", 0.8333, 0.6667, 0.1822], ["C", 0.8333, 0.1667, 0.1822], ["Si", 1.0, 0.5, 0.2244], ["Si", 0.1667, 0.8333, 0.2244], ["Si", 0.0, 0.0, 0.2244], ["Si", 0.1667, 0.3333, 0.2244], ["Si", 0.3333, 0.6667, 0.2244], ["Si", 0.3333, 0.1667, 0.2244], ["Si", 0.5, 0.5, 0.2244], ["Si", 0.6667, 0.8333, 0.2244], ["Si", 0.5, 1.0, 0.2244], ["Si", 0.6667, 0.3333, 0.2244], ["Si", 0.8333, 0.6667, 0.2244], ["Si", 0.8333, 0.1667, 0.2244], ["C", 0.1667, 0.6667, 0.2384], ["C", 0.3333, 0.0, 0.2384], ["C", 0.1667, 0.1667, 0.2384], ["C", 0.3333, 0.5, 0.2384], ["C", 0.5, 0.8333, 0.2384], ["C", 0.5, 0.3333, 0.2384], ["C", 0.6667, 0.6667, 0.2384], ["C", 0.8333, 0.0, 0.2384], ["C", 0.6667, 0.1667, 0.2384], ["C", 0.8333, 0.5, 0.2384], ["C", 0.0, 0.8333, 0.2384], ["C", 0.0, 0.3333, 0.2384], ["H", 0.1667, 0.6667, 0.2622], ["H", 0.3333, 0.0, 0.2622], ["H", 0.1667, 0.1667, 0.2622], ["H", 0.3333, 0.5, 0.2622], ["H", 0.5, 0.8333, 0.2622], ["H", 0.5, 0.3333, 0.2622], ["H", 0.6667, 0.6667, 0.2622], ["H", 0.8333, 0.0, 0.2622], ["H", 0.6667, 0.1667, 0.2622], ["H", 0.8333, 0.5, 0.2622], ["H", 0.0, 0.8333, 0.2622], ["H", 0.0, 0.3333, 0.2622], ["O", 0.456, 0.1116, 0.9168], ["Al", 0.3798, 0.8017, 0.8784], ["O", 0.0072, 0.4065, 0.8968], ["O", 0.5812, 0.702, 0.6974], ["Ta", 0.4834, 0.6705, 0.9371], ["O", 0.6606, 0.3214, 0.9649], ["O", 0.3139, 0.18, 0.9642], ["Al", 0.8378, 0.5039, 0.8222], ["O", 0.6883, 0.8492, 0.6466], ["O", 0.8848, 0.8688, 0.6965], ["O", 0.3758, 0.5405, 0.7256], ["O", 0.5451, 0.1649, 0.7046], ["Al", 0.0549, 0.6418, 0.7276], ["O", 0.5813, 0.7123, 0.8074], ["Ta", 0.5144, 0.8412, 0.8039], ["O", 0.8165, 0.339, 0.6934], ["O", 0.8361, 0.6605, 0.6452], ["Al", 0.6396, 0.1881, 0.8155], ["O", 0.6923, 0.1775, 0.7484], ["O", 0.9864, 0.5038, 0.6464], ["O", 0.3185, 0.742, 0.8086], ["O", 0.0204, 0.9979, 0.9639], ["Al", 0.1518, 0.6376, 0.827], ["Ta", 0.9584, 0.3066, 0.9376], ["O", 0.7198, 0.1802, 0.8532], ["O", 0.9979, 0.4686, 0.9625], ["O", 0.8109, 0.4671, 0.8617], ["Al", 0.1716, 0.9601, 0.7624], ["O", 0.6856, 0.3414, 0.6461], ["O", 0.2025, 0.9626, 0.7997], ["O", 0.2007, 0.0251, 0.6983], ["Al", 0.8209, 0.3252, 0.8793], ["O", 0.1563, 0.3126, 0.8653], ["O", 0.106, 0.447, 0.8153], ["O", 0.18, 0.604, 0.7101], ["O", 0.7988, 0.3377, 0.8036], ["Ta", 0.9455, 0.0733, 0.7865], ["O", 0.7033, 0.4988, 0.7016], ["O", 0.9311, 0.6983, 0.9045], ["O", 0.96, 0.2447, 0.7726], ["O", 0.9151, 0.476, 0.7472], ["Al", 0.1933, 0.4752, 0.885], ["O", 0.0094, 0.1717, 0.9207], ["O", 0.5751, 0.3795, 0.7476], ["O", 0.5304, 0.8525, 0.7608], ["O", 0.5313, 0.2646, 0.8168], ["O", 0.6371, 0.8216, 0.9633], ["Al", 0.1616, 0.1697, 0.9455], ["Al", 0.73, 0.865, 0.6839], ["O", 0.0728, 0.7441, 0.8462], ["Al", 0.7259, 0.0169, 0.8507], ["O", 0.827, 0.175, 0.6456], ["Al", 0.3735, 0.1573, 0.7103], ["Ta", 0.5146, 0.4129, 0.8333], ["O", 0.0135, 0.9902, 0.6462], ["O", 0.4974, 0.4901, 0.6472], ["O", 0.1337, 0.31, 0.9644], ["Ta", 0.8421, 0.5158, 0.6691], ["Ta", 0.7204, 0.3542, 0.731], ["O", 0.4984, 0.0114, 0.9624], ["Al", 0.727, 0.7013, 0.7921], ["Al", 0.3504, 0.3348, 0.6629], ["O", 0.0728, 0.1571, 0.817], ["Ta", 0.5523, 0.5379, 0.724], ["O", 0.0545, 0.0391, 0.7589], ["Al", 0.9684, 0.4108, 0.7855], ["Al", 0.3557, 0.9213, 0.9313], ["O", 0.3461, 0.1821, 0.6469], ["Al", 0.9988, 0.8334, 0.9419], ["Ta", 0.6821, 0.1437, 0.6734], ["O", 0.8958, 0.8518, 0.8035], ["O", 0.1525, 0.8372, 0.6472], ["O", 0.6327, 0.5808, 0.8605], ["O", 0.2532, 0.2188, 0.9103], ["O", 0.0928, 0.979, 0.8574], ["O", 0.4554, 0.8296, 0.9151], ["O", 0.822, 0.1705, 0.9652], ["O", 0.4276, 0.8664, 0.7116], ["O", 0.1775, 0.8504, 0.9583], ["Al", 0.0872, 0.8307, 0.8821], ["O", 0.4861, 0.5234, 0.9629], ["O", 0.358, 0.063, 0.7461], ["Ta", 0.5085, 0.0079, 0.746], ["O", 0.112, 0.7948, 0.7467], ["O", 0.3397, 0.6758, 0.9642], ["O", 0.3296, 0.5347, 0.9113], ["O", 0.4292, 0.2967, 0.866], ["O", 0.8598, 0.6934, 0.9628], ["O", 0.7089, 0.5456, 0.8094], ["Ta", 0.0664, 0.1085, 0.883], ["Ta", 0.7219, 0.5834, 0.8958], ["O", 0.0636, 0.9554, 0.9107], ["O", 0.2459, 0.6301, 0.8626], ["O", 0.7665, 0.2447, 0.9159], ["O", 0.9855, 0.6753, 0.6935], ["O", 0.1952, 0.3351, 0.6487], ["O", 0.5282, 0.0358, 0.7927], ["O", 0.2561, 0.8565, 0.8952], ["O", 0.652, 0.6909, 0.9144], ["O", 0.3473, 0.6738, 0.6533], ["O", 0.0007, 0.5889, 0.8018], ["Al", 0.6112, 0.1813, 0.9404], ["O", 0.6684, 0.6578, 0.7542], ["Ta", 0.3673, 0.6803, 0.6969], ["Ta", 0.048, 0.8862, 0.6771], ["Al", 0.1801, 0.3412, 0.8255], ["O", 0.7092, 0.0155, 0.6959], ["O", 0.5326, 0.8873, 0.852], ["O", 0.6074, 0.4014, 0.9119], ["O", 0.8735, 0.0396, 0.8715], ["Al", 0.0603, 0.8786, 0.8225], ["O", 0.7504, 0.0066, 0.8114], ["Al", 0.4292, 0.2541, 0.9032], ["O", 0.527, 0.0261, 0.6473], ["O", 0.3593, 0.4143, 0.8157], ["O", 0.3992, 0.33, 0.7009]]}, "structure_after_r2scan": {"lattice_angstrom": [[9.228, 5.328, 0.0], [-9.228, 5.328, 0.0], [0.0, 0.0, 44.89]], "sites_fractional": [["Si", 0.0019, 0.5002, 0.6099], ["Si", 0.166, 0.8326, 0.611], ["Si", 0.0049, 0.0002, 0.6099], ["Si", 0.173, 0.3335, 0.6125], ["Si", 0.3382, 0.6671, 0.6147], ["Si", 0.3366, 0.1667, 0.6109], ["Si", 0.5026, 0.5, 0.6112], ["Si", 0.6724, 0.8363, 0.6111], ["Si", 0.5041, 0.0026, 0.6104], ["Si", 0.6682, 0.3333, 0.6089], ["Si", 0.8343, 0.6672, 0.6081], ["Si", 0.8367, 0.1684, 0.609], ["C", 0.1715, 0.6674, 0.5985], ["C", 0.3351, 0.999, 0.5975], ["C", 0.1698, 0.1672, 0.5965], ["C", 0.3362, 0.5028, 0.5978], ["C", 0.5019, 0.8335, 0.5984], ["C", 0.5025, 0.3337, 0.5961], ["C", 0.6676, 0.6674, 0.5966], ["C", 0.8381, 0.0021, 0.5965], ["C", 0.6691, 0.1673, 0.5956], ["C", 0.8355, 0.5003, 0.5954], ["C", 0.0015, 0.8328, 0.5956], ["C", 0.0055, 0.3348, 0.5975], ["Si", 0.1683, 0.6668, 0.5553], ["Si", 0.3334, 0.9998, 0.5549], ["Si", 0.1672, 0.1671, 0.5547], ["Si", 0.3336, 0.5009, 0.5554], ["Si", 0.4995, 0.8325, 0.5553], ["Si", 0.5001, 0.3334, 0.5544], ["Si", 0.6662, 0.6665, 0.5545], ["Si", 0.8343, 0.0003, 0.5544], ["Si", 0.6666, 0.1665, 0.554], ["Si", 0.8334, 0.4998, 0.5538], ["Si", 0.0003, 0.8334, 0.554], ["Si", 0.0017, 0.3336, 0.5548], ["C", 0.1667, 0.5, 0.5405], ["C", 0.3333, 0.8333, 0.5405], ["C", 0.1667, 1.0, 0.5405], ["C", 0.3333, 0.3333, 0.5405], ["C", 0.5, 0.6667, 0.5405], ["C", 0.5, 0.1667, 0.5405], ["C", 0.6667, 0.5, 0.5405], ["C", 0.8333, 0.8333, 0.5405], ["C", 0.6667, 1.0, 0.5405], ["C", 0.8333, 0.3333, 0.5405], ["C", 0.0, 0.6667, 0.5405], ["C", 0.0, 0.1667, 0.5405], ["Si", 0.1667, 0.5, 0.4983], ["Si", 0.3333, 0.8333, 0.4983], ["Si", 0.1667, 1.0, 0.4983], ["Si", 0.3333, 0.3333, 0.4983], ["Si", 0.5, 0.6667, 0.4983], ["Si", 0.5, 0.1667, 0.4983], ["Si", 0.6667, 0.5, 0.4983], ["Si", 0.8333, 0.8333, 0.4983], ["Si", 0.6667, 1.0, 0.4983], ["Si", 0.8333, 0.3333, 0.4983], ["Si", 0.0, 0.6667, 0.4983], ["Si", 0.0, 0.1667, 0.4983], ["C", 0.1667, 0.6667, 0.4842], ["C", 0.3333, 0.0, 0.4842], ["C", 0.1667, 0.1667, 0.4842], ["C", 0.3333, 0.5, 0.4842], ["C", 0.5, 0.8333, 0.4842], ["C", 0.5, 0.3333, 0.4842], ["C", 0.6667, 0.6667, 0.4842], ["C", 0.8333, 0.0, 0.4842], ["C", 0.6667, 0.1667, 0.4842], ["C", 0.8333, 0.5, 0.4842], ["C", 0.0, 0.8333, 0.4842], ["C", 0.0, 0.3333, 0.4842], ["Si", 0.1667, 0.6667, 0.4422], ["Si", 0.3333, 0.0, 0.4422], ["Si", 0.1667, 0.1667, 0.4422], ["Si", 0.3333, 0.5, 0.4422], ["Si", 0.5, 0.8333, 0.4422], ["Si", 0.5, 0.3333, 0.4422], ["Si", 0.6667, 0.6667, 0.4422], ["Si", 0.8333, 0.0, 0.4422], ["Si", 0.6667, 0.1667, 0.4422], ["Si", 0.8333, 0.5, 0.4422], ["Si", 0.0, 0.8333, 0.4422], ["Si", 0.0, 0.3333, 0.4422], ["C", 1.0, 0.5, 0.4283], ["C", 0.1667, 0.8333, 0.4283], ["C", 0.0, 0.0, 0.4283], ["C", 0.1667, 0.3333, 0.4283], ["C", 0.3333, 0.6667, 0.4283], ["C", 0.3333, 0.1667, 0.4283], ["C", 0.5, 0.5, 0.4283], ["C", 0.6667, 0.8333, 0.4283], ["C", 0.5, 1.0, 0.4283], ["C", 0.6667, 0.3333, 0.4283], ["C", 0.8333, 0.6667, 0.4283], ["C", 0.8333, 0.1667, 0.4283], ["Si", 1.0, 0.5, 0.3861], ["Si", 0.1667, 0.8333, 0.3861], ["Si", 0.0, 0.0, 0.3861], ["Si", 0.1667, 0.3333, 0.3861], ["Si", 0.3333, 0.6667, 0.3861], ["Si", 0.3333, 0.1667, 0.3861], ["Si", 0.5, 0.5, 0.3861], ["Si", 0.6667, 0.8333, 0.3861], ["Si", 0.5, 1.0, 0.3861], ["Si", 0.6667, 0.3333, 0.3861], ["Si", 0.8333, 0.6667, 0.3861], ["Si", 0.8333, 0.1667, 0.3861], ["C", 0.1667, 0.6667, 0.3721], ["C", 0.3333, 0.0, 0.3721], ["C", 0.1667, 0.1667, 0.3721], ["C", 0.3333, 0.5, 0.3721], ["C", 0.5, 0.8333, 0.3721], ["C", 0.5, 0.3333, 0.3721], ["C", 0.6667, 0.6667, 0.3721], ["C", 0.8333, 0.0, 0.3721], ["C", 0.6667, 0.1667, 0.3721], ["C", 0.8333, 0.5, 0.3721], ["C", 0.0, 0.8333, 0.3721], ["C", 0.0, 0.3333, 0.3721], ["H", 0.1667, 0.6667, 0.3482], ["H", 0.3333, 0.0, 0.3482], ["H", 0.1667, 0.1667, 0.3482], ["H", 0.3333, 0.5, 0.3482], ["H", 0.5, 0.8333, 0.3482], ["H", 0.5, 0.3333, 0.3482], ["H", 0.6667, 0.6667, 0.3482], ["H", 0.8333, 0.0, 0.3482], ["H", 0.6667, 0.1667, 0.3482], ["H", 0.8333, 0.5, 0.3482], ["H", 0.0, 0.8333, 0.3482], ["H", 0.0, 0.3333, 0.3482], ["Si", 0.9967, 0.4954, 0.9992], ["Si", 0.1684, 0.8358, 0.9976], ["Si", 0.9999, 0.9979, 0.0009], ["Si", 0.1597, 0.3305, 0.0015], ["Si", 0.3307, 0.6663, 0.0005], ["Si", 0.33, 0.1701, 0.9998], ["Si", 0.4961, 0.5015, 0.9992], ["Si", 0.6599, 0.8301, 0.9991], ["Si", 0.4973, 0.999, 0.0003], ["Si", 0.6626, 0.3314, 0.0002], ["Si", 0.8343, 0.669, 0.9987], ["Si", 0.8272, 0.164, 0.0018], ["C", 0.1627, 0.6663, 0.0122], ["C", 0.3314, 0.001, 0.0129], ["C", 0.163, 0.1663, 0.015], ["C", 0.3283, 0.4981, 0.0139], ["C", 0.4967, 0.8332, 0.0144], ["C", 0.4978, 0.3354, 0.0135], ["C", 0.6658, 0.6663, 0.0131], ["C", 0.8304, 0.9971, 0.0129], ["C", 0.6623, 0.1643, 0.0148], ["C", 0.8319, 0.4999, 0.0126], ["C", 0.0017, 0.8328, 0.0137], ["C", 0.995, 0.3313, 0.0149], ["Si", 0.1655, 0.6669, 0.0554], ["Si", 0.3325, 0.9998, 0.0556], ["Si", 0.1661, 0.1666, 0.0565], ["Si", 0.3326, 0.4994, 0.056], ["Si", 0.4996, 0.8334, 0.0561], ["Si", 0.4996, 0.3341, 0.0557], ["Si", 0.6666, 0.6663, 0.0555], ["Si", 0.8326, 0.999, 0.0558], ["Si", 0.6655, 0.1659, 0.0564], ["Si", 0.8332, 0.5002, 0.0554], ["Si", 0.0009, 0.8331, 0.0558], ["Si", 0.9991, 0.3331, 0.0566], ["C", 0.1667, 0.5, 0.07], ["C", 0.3333, 0.8333, 0.07], ["C", 0.1667, 1.0, 0.07], ["C", 0.3333, 0.3333, 0.07], ["C", 0.5, 0.6667, 0.07], ["C", 0.5, 0.1667, 0.07], ["C", 0.6667, 0.5, 0.07], ["C", 0.8333, 0.8333, 0.07], ["C", 0.6667, 1.0, 0.07], ["C", 0.8333, 0.3333, 0.07], ["C", 0.0, 0.6667, 0.07], ["C", 0.0, 0.1667, 0.07], ["Si", 0.1667, 0.5, 0.1122], ["Si", 0.3333, 0.8333, 0.1122], ["Si", 0.1667, 1.0, 0.1122], ["Si", 0.3333, 0.3333, 0.1122], ["Si", 0.5, 0.6667, 0.1122], ["Si", 0.5, 0.1667, 0.1122], ["Si", 0.6667, 0.5, 0.1122], ["Si", 0.8333, 0.8333, 0.1122], ["Si", 0.6667, 1.0, 0.1122], ["Si", 0.8333, 0.3333, 0.1122], ["Si", 0.0, 0.6667, 0.1122], ["Si", 0.0, 0.1667, 0.1122], ["C", 0.1667, 0.6667, 0.1262], ["C", 0.3333, 0.0, 0.1262], ["C", 0.1667, 0.1667, 0.1262], ["C", 0.3333, 0.5, 0.1262], ["C", 0.5, 0.8333, 0.1262], ["C", 0.5, 0.3333, 0.1262], ["C", 0.6667, 0.6667, 0.1262], ["C", 0.8333, 0.0, 0.1262], ["C", 0.6667, 0.1667, 0.1262], ["C", 0.8333, 0.5, 0.1262], ["C", 0.0, 0.8333, 0.1262], ["C", 0.0, 0.3333, 0.1262], ["Si", 0.1667, 0.6667, 0.1683], ["Si", 0.3333, 0.0, 0.1683], ["Si", 0.1667, 0.1667, 0.1683], ["Si", 0.3333, 0.5, 0.1683], ["Si", 0.5, 0.8333, 0.1683], ["Si", 0.5, 0.3333, 0.1683], ["Si", 0.6667, 0.6667, 0.1683], ["Si", 0.8333, 0.0, 0.1683], ["Si", 0.6667, 0.1667, 0.1683], ["Si", 0.8333, 0.5, 0.1683], ["Si", 0.0, 0.8333, 0.1683], ["Si", 0.0, 0.3333, 0.1683], ["C", 1.0, 0.5, 0.1822], ["C", 0.1667, 0.8333, 0.1822], ["C", 0.0, 0.0, 0.1822], ["C", 0.1667, 0.3333, 0.1822], ["C", 0.3333, 0.6667, 0.1822], ["C", 0.3333, 0.1667, 0.1822], ["C", 0.5, 0.5, 0.1822], ["C", 0.6667, 0.8333, 0.1822], ["C", 0.5, 1.0, 0.1822], ["C", 0.6667, 0.3333, 0.1822], ["C", 0.8333, 0.6667, 0.1822], ["C", 0.8333, 0.1667, 0.1822], ["Si", 1.0, 0.5, 0.2244], ["Si", 0.1667, 0.8333, 0.2244], ["Si", 0.0, 0.0, 0.2244], ["Si", 0.1667, 0.3333, 0.2244], ["Si", 0.3333, 0.6667, 0.2244], ["Si", 0.3333, 0.1667, 0.2244], ["Si", 0.5, 0.5, 0.2244], ["Si", 0.6667, 0.8333, 0.2244], ["Si", 0.5, 1.0, 0.2244], ["Si", 0.6667, 0.3333, 0.2244], ["Si", 0.8333, 0.6667, 0.2244], ["Si", 0.8333, 0.1667, 0.2244], ["C", 0.1667, 0.6667, 0.2384], ["C", 0.3333, 0.0, 0.2384], ["C", 0.1667, 0.1667, 0.2384], ["C", 0.3333, 0.5, 0.2384], ["C", 0.5, 0.8333, 0.2384], ["C", 0.5, 0.3333, 0.2384], ["C", 0.6667, 0.6667, 0.2384], ["C", 0.8333, 0.0, 0.2384], ["C", 0.6667, 0.1667, 0.2384], ["C", 0.8333, 0.5, 0.2384], ["C", 0.0, 0.8333, 0.2384], ["C", 0.0, 0.3333, 0.2384], ["H", 0.1667, 0.6667, 0.2622], ["H", 0.3333, 0.0, 0.2622], ["H", 0.1667, 0.1667, 0.2622], ["H", 0.3333, 0.5, 0.2622], ["H", 0.5, 0.8333, 0.2622], ["H", 0.5, 0.3333, 0.2622], ["H", 0.6667, 0.6667, 0.2622], ["H", 0.8333, 0.0, 0.2622], ["H", 0.6667, 0.1667, 0.2622], ["H", 0.8333, 0.5, 0.2622], ["H", 0.0, 0.8333, 0.2622], ["H", 0.0, 0.3333, 0.2622], ["O", 0.4569, 0.1065, 0.9173], ["Al", 0.3759, 0.7944, 0.8787], ["O", 0.0041, 0.3982, 0.8969], ["O", 0.5764, 0.6946, 0.6972], ["Ta", 0.4806, 0.6661, 0.9377], ["O", 0.6571, 0.3157, 0.9647], ["O", 0.3125, 0.1783, 0.9643], ["Al", 0.8306, 0.4906, 0.822], ["O", 0.6851, 0.8448, 0.6464], ["O", 0.8788, 0.86, 0.6959], ["O", 0.3721, 0.5337, 0.7255], ["O", 0.5415, 0.159, 0.7046], ["Al", 0.052, 0.6341, 0.7275], ["O", 0.5758, 0.7016, 0.8071], ["Ta", 0.5076, 0.8297, 0.8038], ["O", 0.8131, 0.3342, 0.6937], ["O", 0.8344, 0.6575, 0.6454], ["Al", 0.636, 0.1767, 0.8157], ["O", 0.6865, 0.1685, 0.7481], ["O", 0.9844, 0.5002, 0.6465], ["O", 0.3118, 0.73, 0.8085], ["O", 0.0199, 0.996, 0.9641], ["Al", 0.146, 0.6278, 0.8274], ["Ta", 0.9576, 0.3034, 0.9379], ["O", 0.7168, 0.1698, 0.853], ["O", 0.9974, 0.466, 0.9624], ["O", 0.8055, 0.4545, 0.8613], ["Al", 0.1674, 0.9507, 0.7628], ["O", 0.6831, 0.3374, 0.6461], ["O", 0.1991, 0.9542, 0.8], ["O", 0.1959, 0.0172, 0.6984], ["Al", 0.8171, 0.3151, 0.8793], ["O", 0.1539, 0.3052, 0.8655], ["O", 0.101, 0.4367, 0.8156], ["O", 0.1767, 0.5961, 0.71], ["O", 0.793, 0.3261, 0.803], ["Ta", 0.9396, 0.0633, 0.787], ["O", 0.699, 0.4911, 0.7019], ["O", 0.9273, 0.6903, 0.904], ["O", 0.9566, 0.235, 0.7731], ["O", 0.9122, 0.468, 0.7473], ["Al", 0.1914, 0.4677, 0.8853], ["O", 0.0076, 0.1657, 0.9211], ["O", 0.5702, 0.3724, 0.748], ["O", 0.5244, 0.8433, 0.7609], ["O", 0.5284, 0.2538, 0.8178], ["O", 0.6352, 0.8179, 0.9633], ["Al", 0.1596, 0.167, 0.9457], ["Al", 0.7243, 0.8574, 0.6834], ["O", 0.0715, 0.7368, 0.8464], ["Al", 0.7209, 0.0054, 0.8511], ["O", 0.826, 0.1721, 0.6456], ["Al", 0.3692, 0.1498, 0.7098], ["Ta", 0.5097, 0.4017, 0.8336], ["O", 0.0124, 0.9877, 0.6462], ["O", 0.4952, 0.4858, 0.6472], ["O", 0.1308, 0.3067, 0.9644], ["Ta", 0.8395, 0.5106, 0.6687], ["Ta", 0.7158, 0.3474, 0.7311], ["O", 0.4966, 0.0053, 0.9628], ["Al", 0.7219, 0.6901, 0.7923], ["Al", 0.3475, 0.3307, 0.6627], ["O", 0.0677, 0.1464, 0.8174], ["Ta", 0.5476, 0.53, 0.7241], ["O", 0.0479, 0.027, 0.7596], ["Al", 0.9644, 0.4012, 0.7856], ["Al", 0.3548, 0.9163, 0.9315], ["O", 0.3433, 0.1782, 0.6469], ["Al", 0.9996, 0.8317, 0.9428], ["Ta", 0.6808, 0.1391, 0.6731], ["O", 0.8906, 0.8398, 0.8043], ["O", 0.1485, 0.8316, 0.6471], ["O", 0.6286, 0.5711, 0.8607], ["O", 0.2501, 0.2106, 0.9105], ["O", 0.088, 0.9696, 0.8577], ["O", 0.4537, 0.8246, 0.9152], ["O", 0.8157, 0.1665, 0.9647], ["O", 0.4235, 0.8592, 0.7115], ["O", 0.1756, 0.8472, 0.9586], ["Al", 0.084, 0.8232, 0.8823], ["O", 0.4841, 0.5196, 0.963], ["O", 0.3534, 0.0563, 0.746], ["Ta", 0.5026, 0.9998, 0.7459], ["O", 0.113, 0.7854, 0.7474], ["O", 0.3369, 0.672, 0.9643], ["O", 0.3279, 0.5291, 0.9115], ["O", 0.425, 0.2873, 0.8666], ["O", 0.8583, 0.691, 0.9628], ["O", 0.7029, 0.5341, 0.8095], ["Ta", 0.0636, 0.1009, 0.8834], ["Ta", 0.7183, 0.5788, 0.8963], ["O", 0.0584, 0.947, 0.9108], ["O", 0.2418, 0.6224, 0.863], ["O", 0.7639, 0.238, 0.9159], ["O", 0.9809, 0.6683, 0.694], ["O", 0.1935, 0.3326, 0.6485], ["O", 0.5229, 0.0256, 0.7929], ["O", 0.2541, 0.8512, 0.8955], ["O", 0.6477, 0.688, 0.9138], ["O", 0.3453, 0.671, 0.6529], ["O", 0.9946, 0.5777, 0.8022], ["Al", 0.6125, 0.173, 0.9412], ["O", 0.6653, 0.6502, 0.7543], ["Ta", 0.3632, 0.6728, 0.6964], ["Ta", 0.0436, 0.8801, 0.6766], ["Al", 0.1751, 0.3307, 0.8257], ["O", 0.706, 0.0091, 0.6956], ["O", 0.527, 0.8776, 0.8521], ["O", 0.6023, 0.3986, 0.9125], ["O", 0.8705, 0.0316, 0.8718], ["Al", 0.0568, 0.8692, 0.8228], ["O", 0.745, 0.995, 0.8117], ["Al", 0.4274, 0.2473, 0.9041], ["O", 0.525, 0.024, 0.6472], ["O", 0.3538, 0.4016, 0.8157], ["O", 0.395, 0.3229, 0.7008]]}, "definitions": "The barrier for holes is the channel's valence edge less the insulator's, and that for electrons is the insulator's conduction edge less the channel's. By our own rule, the glass's valence edge passes over one filled level for every 20 anions, which in oxides usually puts it 0.2 to 0.7 eV under the highest, and with nitrogen can put it further. Its conduction edge passes over up to as many empty levels that are spread over fewer than ten atoms.", "run_times": ["r²SCAN and HSE06 on the channel's crystal (8 atoms): 8 s on 16 vCPUs (Intel Xeon).", "melt, quench and vibrations of the glass with PET-MAD, 6 runs (110 atoms): 2,132 to 2,252 s each on 4 vCPUs (AMD EPYC).", "r²SCAN relaxation of the glass in the DFT code, 6 runs (110 atoms): 205 to 323 s each on 16 vCPUs (AMD EPYC, Intel Xeon).", "levels of the glass in the DFT code, once with HSE06 and twice with dielectric-dependent PBE0, 6 runs (110 atoms): 183 to 778 s each on 16 vCPUs (AMD EPYC, Intel Xeon).", "melt and quench of the insulator on the channel with PET-MAD, 10 runs (284 atoms): 673 to 5,491 s each on 16 vCPUs (AMD EPYC, Intel Xeon).", "r²SCAN relaxation of the stack in the DFT code, 10 runs (380 atoms): 177 to 389 s each on 16 vCPUs (AMD EPYC, Intel Xeon)."]}